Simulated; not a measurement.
{"formula": "YSnF7", "space_group": "P2_1/c", "property": "relaxed structure and formation energy", "method": {"name": "r²SCAN", "program": "dft", "known_error": "On oxides and halides in our tests, it missed measured formation enthalpies by 0.07 eV per atom and volumes by 1% on average. Its competing phases and elements may have used any of our builds. Put on one zero, their energies agreed within 0.13 meV per atom in nine of ten, but about one magnetic run in fifty ended in another state."}, "notes": ["A learned potential took the relaxation's first steps, and DFT finished it. No distortion of lower symmetry was looked for, except any that an order of spins or orbitals brings, so the crystal may be unstable against one.", "The values with spin–orbit coupling rest on a further run, with no atom moved. All the others leave it out.", "The hull is built from a list of measured and predicted phases of these elements, in the same method. Most of those were relaxed by a learned potential and then loosely by DFT, which in a few left the potential's cell as it was.", "In our tests the cohesive energies of 22 transition metals missed by 0.4 eV per atom on average, and a compound carries its elements' errors in proportion.", "A label such as F1 counts that element's sites, in the structure's order.", "The formation energy is relative to hcp Y (ferromagnetic in r²SCAN, unlike the real metal; the moments lower that metal by about 40 meV per Y atom), grey Sn and F₂ molecules.", "The gap of a halide in r²SCAN is typically 25 to 35% too narrow, by our tests."], "structure": {"cell": {"a": 8.868, "b": 5.563, "c": 11.966, "beta": 117.62}, "sites": [["Y", "4e", 0.1866, 0.2416, 0.2654], ["Sn", "4e", 0.2719, 0.7433, 0.0431], ["F", "4e", 0.0226, 0.7415, 0.9462], ["F", "4e", 0.0327, 0.5864, 0.7332], ["F", "4e", 0.2558, 0.5448, 0.1741], ["F", "4e", 0.2723, 0.0252, 0.1426], ["F", "4e", 0.2782, 0.055, 0.4553], ["F", "4e", 0.2908, 0.5492, 0.4171], ["F", "4e", 0.479, 0.2268, 0.3605]], "relaxed_in": "r²SCAN", "before_relaxation": {"source": "a calculated one from the Materials Project", "space_group": "P2_1/c", "cell": {"a": 8.87, "b": 5.555, "c": 11.963, "beta": 117.67}, "sites": [["Y", "4e", 0.1863, 0.2418, 0.2655], ["Sn", "4e", 0.2721, 0.7437, 0.0433], ["F", "4e", 0.0218, 0.7403, 0.9458], ["F", "4e", 0.0339, 0.5885, 0.733], ["F", "4e", 0.2553, 0.5465, 0.175], ["F", "4e", 0.272, 0.0285, 0.1419], ["F", "4e", 0.28, 0.0557, 0.4557], ["F", "4e", 0.2904, 0.5488, 0.4163], ["F", "4e", 0.4783, 0.2283, 0.3591]]}}, "values": {"formation_energy_eV_per_atom": -3.518, "energy_above_hull_meV_per_atom": 0, "cohesive_energy_eV_per_atom": 5.02, "band_gap_eV": 6.23, "gap_is_direct": true, "least_direct_gap_eV": 6.23, "density_g_per_cm3": 4.33, "volume_Å3_per_atom": 14.53, "magnetic_order": "none", "formation_energy_with_spin_orbit_eV_per_atom": -3.514, "band_gap_with_spin_orbit_eV": 6.23, "least_direct_gap_with_spin_orbit_eV": 6.23, "dimensions_of_bonding": 3, "is_polar": false, "nearest_neighbours_Å": {"Sn–F": 1.96, "Y–F": 2.17}, "neighbours": {"Y": "8 F at 2.17 to 2.35 Å", "Sn": "6 F (2 at 1.96, 2 at 1.97 and 2 at 1.98 Å) [SnF₆ octahedron, angles 87 to 93°]", "F1, F3, F4, F5, F6 and F7": "1 Sn at 1.96 to 1.98 Å and 1 Y at 2.24 to 2.35 Å", "F2": "2 Y at 2.17 and 2.20 Å (148° apart)"}, "lowest_mixture_of_other_formulas": [{"formula": "SnF4", "space_group": "I4/mmm", "share_of_atoms": 0.556, "formation_energy_eV_per_atom": -2.623, "structure_is_from": "the Materials Project"}, {"formula": "YF3", "space_group": "Pnma", "share_of_atoms": 0.444, "formation_energy_eV_per_atom": -4.486, "structure_is_from": "the Materials Project"}], "energy_above_that_mixture_meV_per_atom": -67}, "measured": ["Measured on YSnF7 (P21): volume 14.43 Å³/atom (293 K, diffraction)."], "notes_on_the_results": {"notes": ["Through its 8 F, Y shares corners with 2 Y and 6 Sn. Through its 6 F, Sn shares corners with 6 Y.", "Another structure of this formula, a measured one (COD 4030438) in space group P2_1, lies 8 meV per atom above the crystal.", "The relaxed crystal is itself among the listed phases, one from the Materials Project, and the Materials Project or the COD lists a sample in its space group.", "No moments survive from a start with parallel spins.", "The band gap is direct, at Γ."]}, "run_times": {"relaxation_and_ground_state": ["The learned potential PET-MAD, first guess at the structure, which DFT may not use (36 atoms): 11 s on 4 vCPUs (AMD EPYC).", "r²SCAN single point, 2 runs (36 atoms): 14 s (80 k-points) and 18 s (24 k-points, spin-polarised) on 16 vCPUs (AMD EPYC).", "r²SCAN single point (36 atoms, 12 k-points): 11 s on 4 vCPUs (AMD EPYC).", "r²SCAN relaxation (36 atoms, 24 k-points, 5 steps): 12 s on 16 vCPUs (AMD EPYC).", "r²SCAN single point with band energies, 2 runs (36 atoms, 24 k-points): 8 s (bands at 5 k-points) and 18 s (bands at 55 k-points) on 16 vCPUs (AMD EPYC).", "r²SCAN+SOC single point with band energies (36 atoms, 12 k-points, bands at 12 k-points): 26 s on 16 vCPUs (Intel Xeon).", "Together these used 27 vCPU-minutes."]}}